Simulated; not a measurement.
{"subject": "Diffusion of one Al adatom on graphene under 3% of biaxial tension", "series": ["Adatoms on graphene under 3% of biaxial tension, in which the adatom changes", "Al adatoms on graphene, under strain, in which the biaxial strain changes"], "substrate": "The cell has C₅₀ and one adatom, in 12.64 × 12.64 Å at 60°, and is 15.5 Å high. The sheet is free-standing, with no atom held, and its unstrained r²SCAN+rVV10 lattice constant is 2.455 Å. The clean slab was relaxed in each semilocal method, also from one random shake, which found nothing lower by over 0.02 eV.", "method": {"r²SCAN+rVV10": "Plane-wave PAW in the DFT code, with a cutoff of 450 eV (the middle of a smooth one), 4 × 4 k-points centred on Γ, Gaussian smearing of 0.05 eV extrapolated to zero, and a dipole correction. Spin is collinear, with a free moment. Each site and saddle is converged to 0.03 eV/Å on DFT's own forces, and each saddle's DFT curvature along its path is negative or nearly zero, unless a doubt says otherwise. Forces had an SCF tolerance of 1e-6 eV an atom, which is looser than the default. Each energy had the default, and the program's search for lower electronic states.", "rev-vdW-DF2": "Converged in the same way at its own lattice constant (+0.4%), with a cutoff of 420 eV. Its points began at r²SCAN+rVV10's, and it had no search of its own for other sites or paths.", "PBEsol": "Converged in the same way at its own lattice constant (+0.2%), with a cutoff of 420 eV. Its points began at r²SCAN+rVV10's, and it had no search of its own for other sites or paths.", "search": "The learned potential PET-MAD-S v1.6.0, corrected to this case's 12 r²SCAN+rVV10 points, proposed the structures. From 4 unlike places it found 1 site and traced 1 path between sites. Exchange with the surface's atoms isn't covered. Every energy here is DFT's, but which sites a saddle joins, and the stability of each point in other directions, rest on that corrected potential.", "left_out": "The energies have no zero-point or thermal part, and no spin–orbit coupling. The cell is neutral, and the surface has no defects but those named."}, "known_errors": ["Against 87 measured barriers on flat faces, mostly of metals, r²SCAN+rVV10's median error is 26% (0.08 eV), more often too high than too low, which misses our mark of 20%. Between cases that share an adatom or a substrate and differ by over 0.1 eV, it has the right order in 169 of 186 pairs, with a mean error of 47% of the mean difference. The measurements have errors too, and those of different laboratories sometimes differ severalfold. Only 9 of them aren't on metals (Ge(001), Si(001), TiO2(110), graphene), and there the median error is 31% (0.09 eV), or 26% in PBEsol.", "Against 26 measured adsorption energies of metal atoms, nearly all on metals, r²SCAN+rVV10's median error is 26% (0.53 eV; always guessing the measured median gives 15%), and it binds too strongly in 21. That misses our mark of 10%.", "A harder search from other starts, begun on another potential, was made for 10 random cases of this sort. It changed 1 of 8 barriers by over 0.03 eV (+0.03 eV), and 1 more had a value in only one of the searches. Rearranged structures are only met by chance, and it met one over 0.1 eV below the usual search's lowest in none of those cases. In one its lowest site was 0.4 eV (15%) higher.", "In 5 random cases on sheets, a wider cell changed barriers by a mean of 0.01 eV (2% of their mean size) and at most 0.02 eV, and adsorption energies by a mean of 0.03 eV (1% of their mean size) and at most 0.08 eV. In 1 case the larger cell gave no barrier."], "meanings": "An adsorption energy is from the clean slab and the free atom, and is negative where the atom binds. A barrier for hopping is the highest saddle on the lowest route that was found from the adatom's lowest site to a copy of it, less that site's energy. A structure counts as rearranged, and not as a site, if an atom of the slab has left its place, or if the adatom lies over 2 Å below where it would touch the slab from above (by covalent radii).", "energies_eV": {"barrier for hopping, in the easiest direction": {"r²SCAN+rVV10": 0.102, "rev-vdW-DF2": 0.096, "PBEsol": 0.146}, "adsorption energy": {"r²SCAN+rVV10": -1.26, "rev-vdW-DF2": -1.343, "PBEsol": -1.509}}, "agreement_between_methods": ["The barrier for hopping spans 0.050 eV among these 3 methods, or 44% of their mean size.", "The adsorption energy spans 0.249 eV among these 3 methods, or 18% of their mean size.", "They agree on the sign of each energy that more than one of them gives."], "rates_per_second": {"about": "At 25, 100, 250 and 400 °C, for crossing one copy of that saddle from the site that its barrier counts from, by transition-state theory with no tunnelling or recrossing. Every method takes r²SCAN+rVV10's prefactors, which treat the adatom alone, on a held slab, as a quantum harmonic oscillator. The prefactors haven't been checked against measurements, and an error of 0.1 eV in a barrier changes a rate 49-fold at 25 °C and 5.6-fold at 400 °C.", "hopping, in the easiest direction": {"prefactor": "2.1e12, 2.1e12, 2.1e12, 2.1e12 (from vibrations of 1.9, 1.9 and 7.1 THz at the site, and 1.7 and 7.5 THz across the saddle)", "note": "The barrier is under 3 kT from 100 °C in rev-vdW-DF2, and from 250 °C in r²SCAN+rVV10, and from 400 °C in PBEsol. The motion is then no longer by separate hops, and the rate is only a scale.", "r²SCAN+rVV10": "3.9e10, 8.6e10, 2.1e11, 3.6e11", "rev-vdW-DF2": "4.9e10, 1.0e11, 2.4e11, 3.9e11", "PBEsol": "7.0e9, 2.2e10, 8.1e10, 1.7e11", "fastest_over_slowest": "7, 4.7, 3, 2.4"}}, "routes_in_r²SCAN+rVV10": {"barrier for hopping, in the easiest direction": "Routes of this height span the whole plane. On the corrected potential one of them has 1 move, of 2.5 Å, and advances by (1.3, 2.2) Å."}, "sites_and_saddles_in_r²SCAN+rVV10": {"lowest site": {"place": "a hexagon's centre", "nearest_neighbours_A": "6 C at 2.56", "height_over_the_clean_slab's_outermost_atom_A": 2.08, "most_displaced_atom_of_the_slab": "C, by 0.02 Å", "adatom's_Bader_charge_e": 0.83, "adatom's_Hirshfeld_moment_muB": 0.0, "change_in_the_work_function_eV": -1.07, "atoms_around_the_adatom_A": "Al 0.00 0.00 0.00; C 0.00 -1.47 -2.09; C -1.27 -0.73 -2.09; C 1.27 -0.73 -2.09; C -1.27 0.74 -2.09; C 1.27 0.74 -2.09; C 0.00 1.47 -2.09; C 0.00 -2.93 -2.08; C -2.54 -1.46 -2.08; C 2.54 -1.46 -2.08; C -2.54 1.47 -2.08; C 2.54 1.47 -2.08; C 0.00 2.93 -2.08"}, "saddle of the hop": {"energy_over_the_lowest_site_eV": 0.102, "place": "a bond's middle", "nearest_neighbours_A": "2 C at 2.32", "height_over_the_clean_slab's_outermost_atom_A": 2.17, "most_displaced_atom_of_the_slab": "C, by 0.02 Å", "adatom's_Bader_charge_e": 0.83, "adatom's_Hirshfeld_moment_muB": 0.0, "change_in_the_work_function_eV": -1.06, "adatom's_rough_share_of_the_motion_along_the_path": 0.98, "atoms_around_the_adatom_A": "Al 0.00 0.00 0.00; C 0.64 0.37 -2.19; C -0.64 -0.37 -2.19; C 1.91 -0.37 -2.18; C 0.63 1.84 -2.18; C -0.64 -1.84 -2.18; C -1.91 0.37 -2.18; C 1.90 -1.83 -2.17; C 0.63 -2.57 -2.17; C -0.63 2.57 -2.17; C -1.91 1.83 -2.17; C 3.17 0.37 -2.17; C 1.90 2.56 -2.17; C -1.90 -2.56 -2.17; C -3.17 -0.37 -2.17"}}, "clean_surface": {"work_function_eV": {"r²SCAN+rVV10": 4.52, "rev-vdW-DF2": 4.64, "PBEsol": 4.55}}, "free_atom": {"moment_muB": {"r²SCAN+rVV10": 1.0, "rev-vdW-DF2": 1.0, "PBEsol": 1.0}}, "run_times": ["r²SCAN+rVV10 scan of a sheet's lattice constant in the DFT code (2 atoms): 6 s on 8 vCPUs (AMD EPYC).", "r²SCAN+rVV10 relaxation of a clean slab (50 atoms): 73 s on 16 vCPUs (AMD EPYC).", "search for sites and paths on the learned potential PET-MAD-S v1.6.0 (51 atoms): 39 s on 8 vCPUs (Intel Xeon).", "r²SCAN+rVV10 single points that steer the search in the DFT code, 2 runs (51 atoms): 13 to 16 s each on one H100.", "search for sites and paths on the learned potential PET-MAD-S v1.6.0, corrected to the DFT points so far, 2 runs (51 atoms): 94 to 114 s each on 8 vCPUs (AMD EPYC, Intel Xeon).", "r²SCAN+rVV10 points that settle a minimum, and its search for lower states, in the DFT code (51 atoms): 29 s on one H100.", "r²SCAN+rVV10 points that settle a saddle, and its search for lower states, in the DFT code (51 atoms): 50 s on one H100.", "r²SCAN+rVV10 single point of a clean slab, with the search for lower states, in the DFT code (50 atoms): 73 s on 16 vCPUs (AMD EPYC).", "r²SCAN+rVV10 states of a free atom in the DFT code (1 atoms): 222 s on 8 vCPUs (AMD EPYC).", "r²SCAN+rVV10 single points for the adatom's vibrations in the DFT code, 2 runs (51 atoms): 20 to 22 s each on one H100.", "rev-vdW-DF2 scan of a sheet's lattice constant in the DFT code (2 atoms): 8 s on 8 vCPUs (AMD EPYC).", "rev-vdW-DF2 relaxation of a clean slab, 2 runs (50 atoms): 15 to 182 s each on 16 vCPUs (AMD EPYC).", "rev-vdW-DF2 single point of a clean slab, with the search for lower states, in the DFT code (50 atoms): 50 s on 16 vCPUs (AMD EPYC).", "rev-vdW-DF2 states of a free atom in the DFT code (1 atoms): 147 s on 8 vCPUs (AMD EPYC).", "rev-vdW-DF2 points that settle a minimum, and its search for lower states, in the DFT code (51 atoms): 24 s on one H100.", "rev-vdW-DF2 points that settle a saddle, and its search for lower states, in the DFT code (51 atoms): 44 s on one H100.", "PBEsol scan of a sheet's lattice constant in the DFT code (2 atoms): 5 s on 8 vCPUs (AMD EPYC).", "PBEsol relaxation of a clean slab, 2 runs (50 atoms): 15 to 53 s each on 16 vCPUs (AMD EPYC, Intel Xeon).", "PBEsol single point of a clean slab, with the search for lower states, in the DFT code (50 atoms): 50 s on 16 vCPUs (Intel Xeon).", "PBEsol states of a free atom in the DFT code (1 atoms): 65 s on 8 vCPUs (AMD EPYC).", "PBEsol points that settle a minimum, and its search for lower states, in the DFT code (51 atoms): 22 s on one H100.", "PBEsol points that settle a saddle, and its search for lower states, in the DFT code (51 atoms): 32 s on one H100."]}